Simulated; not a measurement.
{"formula": "KAlAs2O7", "space_group": "P-1", "property": "band gap", "method": {"name": "HSE06, without phonons or spin–orbit coupling, but for the values that name the coupling", "program": "dft"}, "notes": ["Coordinates of k are in the reciprocal axes of the conventional cell."], "structure": {"cell": {"a": 6.21, "b": 6.3, "c": 8.142, "alpha": 96.43, "beta": 104.74, "gamma": 102.87}, "sites": [["K", "1a", 0, 0, 0], ["K", "1b", 0, 0, 0.5], ["Al", "2i", 0.3763, 0.692, 0.2259], ["As", "2i", 0.173, 0.4678, 0.8109], ["As", "2i", 0.4872, 0.2459, 0.3357], ["O", "2i", 0.0955, 0.6909, 0.2775], ["O", "2i", 0.2153, 0.6503, 0.9865], ["O", "2i", 0.2235, 0.6282, 0.6512], ["O", "2i", 0.3191, 0.3825, 0.2198], ["O", "2i", 0.3371, 0.2898, 0.8212], ["O", "2i", 0.4216, 0.9947, 0.2203], ["O", "2i", 0.4564, 0.2468, 0.5328]], "relaxed_in": "r²SCAN", "starting_structure": "a measured one from the Crystallography Open Database"}, "values": {"band_gap_eV": 5.45, "gap_type": "indirect", "valence_top_at": "zone-boundary point k = (0, 0, 0.5)", "conduction_bottom_at": "Γ", "least_direct_gap_eV": 5.52, "least_direct_gap_at": "Γ", "band_gap_with_spin_orbit_eV": 5.45}, "ground_state": {"method": "r²SCAN", "program": "dft", "energy_above_hull_meV_per_atom": 0, "band_gap_eV": 4.21, "magnetic_order": "none"}, "notes_on_the_results": {"notes": ["Spin–orbit coupling doesn't change the gap in r²SCAN on this structure, and so is taken not to change HSE06's."], "on_the_method": {"known_error": "In our tests on crystals other than halides to which it gave 4 to 6 eV, HSE06 missed 14 measured band gaps by 0.4 eV on average, nearly always too narrow, and 28 edges of absorption by as much, either way."}}, "run_times": {"this_property": ["HSE06 single point with band energies (22 atoms, 18 k-points, bands at 6 k-points): 31 s on 16 vCPUs (AMD EPYC).", "r²SCAN+SOC single point with band energies (22 atoms, 40 k-points, with a search for the band edges over many further k-points): 18 s on 16 vCPUs (AMD EPYC).", "Together these used 13 vCPU-minutes.", "Of these, the runs added for a study of the band edges with spin–orbit coupling (methods run: r²SCAN+SOC) used 4.8 vCPU-minutes.", "A calculation may also rest on runs that weren't added for it."]}}